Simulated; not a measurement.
{"material": "In₀.₀₆₂₅Al₀.₈₁₂₅Ga₀.₁₂₅N/AlN on AlN(0001)", "family": "junctions of wurtzite nitrides and oxides", "design": {"substrate": "AlN", "face": "0001", "first": "In0.0625Al0.8125Ga0.125N", "second": "AlN"}, "junction": "In₀.₀₆₂₅Al₀.₈₁₂₅Ga₀.₁₂₅N/AlN on AlN(0001)", "substrate": "AlN", "face": "0001", "method": "VASP. Each layer is strained to the substrate's lattice and relaxed in r²SCAN+rVV10. Its band edges are HSE06's, plus the shift that spin–orbit coupling gives the valence edge in r²SCAN. A superlattice of the two, relaxed in r²SCAN, lines them up. An alloy's conduction edge is the centre of its lowest unfolded valley.", "check_against_measurements": {"summary": "Against ten measured wurtzite junctions, all with GaN or ZnO as one side, changes in the barrier for holes were worse than predicting none. That comes from ScAlN on GaN, which missed a second-hand value (Jin et al., 2020, as quoted by Lonergan et al., 2026) by 0.79 eV. Our DFT code gives the same barrier within 0.01, and the cause is unchecked. Scandium was left out of these rules after that was seen. The other nine missed by 0.07 on average, where their measured barriers average only 0.11 and none is over 0.25, so they miss the bar too. Of four barriers for electrons, two came out at about half the measured value, and one at over twice it. Larger barriers are unchecked, and the gaps weren't scored.", "properties": {"barrier for electrons": {"bar": "missed, with only four measured junctions against the six needed, which were 0.18 eV off on barriers that average 0.33", "least_change_taken_as_resolved": "0.35 eV"}, "barrier for holes": {"bar": "missed, with an error in a change of 0.25 eV, or 0.09 without one junction with scandium, where predicting no change has 0.17 and the bar is half of that", "least_change_taken_as_resolved": "0.35 eV"}}, "failed": {"barrier for holes, counting one junction with scandium, which was then left out of the family": "an error in a change of 0.25 eV, against a bar of 0.09 and 0.17 for predicting no change"}}, "limits": "The atoms are at rest and the interfaces abrupt. Each layer is taken as coherent and uniform, whether or not it could be grown so. This method's gaps are mostly too small, by up to about 0.3 eV in cubic III–V compounds, 0.5 in cubic II–VI ones and 0.9 in ZnO, so it can close a narrow gap that is really open. On this polar face the layers' polarisation gives them fields. The barriers are the steps at the interfaces, without those. An alloy's small cell can split its top valence bands without any strain, which lifts its valence edge. The small cell also mixes the valleys, so the conduction edge can lie 0.3 eV above the cell's lowest level, and is then uncertain by about 0.1. The line-up is the mean over two cuts of the alloy's cell, of which the first is shown.", "definition": "A barrier is the step in energy that a carrier meets in passing from the first layer into the second, as the mean of the superlattice's two interfaces. For electrons it is the second layer's conduction edge less the first's, and for holes the first layer's valence edge less the second's.", "barriers_eV": {"HSE06": {"electrons": 0.656, "holes": 0.231}, "HSE06 with spin–orbit coupling": {"electrons": 0.656, "holes": 0.238}}, "alignment_as_calculated": "of type I, with both carriers in the first layer, though its smaller barrier is near enough to zero for the method's error to change the type", "fields_along_0001_in_the_superlattices_layers_MV_per_cm": [-2.1, 2.9], "first_layer": {"material": "In0.0625Al0.8125Ga0.125N", "cell": "one special quasirandom structure of 32 atoms", "unstrained_a_by_Vegards_law_A": 3.139, "mean_strain_in_plane_percent": -1.18, "strain_along_growth_axis_percent": 0.82, "mean_tensile_stress_in_plane_GPa": -5.5, "mean_bond_lengths_A": {"Al–N": 1.885, "Ga–N": 1.936, "In–N": 2.074}, "band_gap_eV": {"HSE06": 4.749, "HSE06 with spin–orbit coupling": 4.742}, "HSE06_valleys_above_conduction_edge_eV": {"Γ": [0.0], "U": [1.16, 1.14, 1.14], "K": [1.32], "M": [2.03, 2.03, 2.03]}, "r2SCAN_splitting_of_top_two_valence_bands_by_strain_and_the_cells_low_symmetry_eV": 0.032, "structure_before_relaxing": {"cell_A": [[6.204, 0.0, 0.0], [-3.102, 5.373, 0.0], [0.0, 0.0, 10.158]], "symbols": ["Al", "N", "In", "N", "Al", "N", "Al", "N", "Al", "N", "Al", "N", "Al", "N", "Al", "N", "Al", "N", "Al", "N", "Ga", "N", "Al", "N", "Al", "N", "Al", "N", "Al", "N", "Ga", "N"], "positions_A": [[-0.0, 1.791, 1.27], [-0.0, 1.791, 3.174], [1.551, 0.895, 3.809], [1.551, 0.895, 0.635], [-0.0, 1.791, 6.349], [-0.0, 1.791, 8.253], [1.551, 0.895, 8.888], [1.551, 0.895, 5.714], [-1.551, 4.477, 1.27], [-1.551, 4.477, 3.174], [-0.0, 3.582, 3.809], [-0.0, 3.582, 0.635], [-1.551, 4.477, 6.349], [-1.551, 4.477, 8.253], [-0.0, 3.582, 8.888], [-0.0, 3.582, 5.714], [3.102, 1.791, 1.27], [3.102, 1.791, 3.174], [4.653, 0.895, 3.809], [4.653, 0.895, 0.635], [3.102, 1.791, 6.349], [3.102, 1.791, 8.253], [4.653, 0.895, 8.888], [4.653, 0.895, 5.714], [1.551, 4.477, 1.27], [1.551, 4.477, 3.174], [3.102, 3.582, 3.809], [3.102, 3.582, 0.635], [1.551, 4.477, 6.349], [1.551, 4.477, 8.253], [3.102, 3.582, 8.888], [3.102, 3.582, 5.714]]}, "structure_after_relaxing": {"cell_A": [[6.204, 0.0, 0.0], [-3.102, 5.373, 0.0], [0.0, 0.0, 10.169]], "symbols": ["Al", "N", "In", "N", "Al", "N", "Al", "N", "Al", "N", "Al", "N", "Al", "N", "Al", "N", "Al", "N", "Al", "N", "Ga", "N", "Al", "N", "Al", "N", "Al", "N", "Al", "N", "Ga", "N"], "positions_A": [[-0.014, 1.801, 1.218], [-0.119, 1.864, 3.091], [1.546, 0.897, 3.839], [1.549, 0.893, 0.644], [-0.021, 1.804, 6.404], [-0.015, 1.797, 8.302], [1.541, 0.89, 8.896], [1.516, 0.878, 5.939], [-1.542, 4.462, 1.233], [-1.544, 4.341, 3.103], [-0.01, 3.574, 3.792], [0.013, 3.59, 0.615], [-1.548, 4.454, 6.394], [-1.52, 4.48, 8.281], [0.006, 3.585, 8.895], [-0.006, 3.576, 5.718], [3.117, 1.791, 1.23], [3.222, 1.857, 3.107], [4.659, 0.907, 3.779], [4.655, 0.878, 0.625], [3.129, 1.803, 6.4], [3.11, 1.758, 8.34], [4.657, 0.882, 8.908], [4.694, 0.884, 5.692], [1.544, 4.479, 1.275], [1.547, 4.477, 3.19], [3.114, 3.579, 3.778], [3.09, 3.591, 0.685], [1.549, 4.479, 6.321], [1.513, 4.499, 8.224], [3.088, 3.595, 8.916], [3.11, 3.62, 5.698]]}}, "second_layer": {"material": "AlN", "cell": "four atoms", "unstrained_a_by_Vegards_law_A": 3.102, "mean_strain_in_plane_percent": 0.0, "strain_along_growth_axis_percent": 0.0, "mean_tensile_stress_in_plane_GPa": 0.0, "mean_bond_lengths_A": {"Al–N": 1.888}, "band_gap_eV": {"HSE06": 5.637, "HSE06 with spin–orbit coupling": 5.636}, "HSE06_valleys_above_conduction_edge_eV": {"Γ": [-0.0], "U": [0.67, 0.67, 0.67], "K": [0.71], "M": [1.55, 1.55, 1.55]}, "r2SCAN_splitting_of_top_two_valence_bands_eV": 0.223, "structure_before_relaxing": {"cell_A": [[3.102, 0.0, 0.0], [-1.551, 2.686, 0.0], [0.0, 0.0, 4.97]], "symbols": ["Al", "N", "Al", "N"], "positions_A": [[-0.0, 1.791, 1.242], [-0.0, 1.791, 3.106], [1.551, 0.895, 3.728], [1.551, 0.895, 0.621]]}, "structure_after_relaxing": {"cell_A": [[3.102, 0.0, 0.0], [-1.551, 2.686, 0.0], [0.0, 0.0, 4.97]], "symbols": ["Al", "N", "Al", "N"], "positions_A": [[0.0, 1.791, 1.226], [-0.0, 1.791, 3.123], [1.551, 0.895, 3.711], [1.551, 0.895, 0.638]]}}, "superlattice_before_relaxing": {"cell_A": [[6.204, 0.0, 0.0], [-3.102, 5.373, 0.0], [0.0, 0.0, 30.164]], "symbols": ["Al", "N", "In", "N", "Al", "N", "Al", "N", "Al", "N", "Al", "N", "Al", "N", "Al", "N", "Al", "N", "Al", "N", "Ga", "N", "Al", "N", "Al", "N", "Al", "N", "Al", "N", "Ga", "N", "Al", "N", "In", "N", "Al", "N", "Al", "N", "Al", "N", "Al", "N", "Al", "N", "Al", "N", "Al", "N", "Al", "N", "Al", "N", "Al", "N", "Al", "N", "Al", "N", "Al", "N", "Al", "N", "Al", "N", "Al", "N", "Al", "N", "Al", "N", "Al", "N", "Al", "N", "Al", "N", "Al", "N", "Al", "N", "Al", "N", "Al", "N", "Al", "N", "Al", "N", "Al", "N", "Al", "N", "Al", "N"], "positions_A": [[-0.014, 1.801, 1.218], [-0.119, 1.864, 3.091], [1.546, 0.897, 3.839], [1.549, 0.893, 0.644], [-0.021, 1.804, 6.404], [-0.015, 1.797, 8.302], [1.541, 0.89, 8.896], [1.516, 0.878, 5.939], [-1.542, 4.462, 1.233], [-1.544, 4.341, 3.103], [-0.01, 3.574, 3.792], [0.013, 3.59, 0.615], [-1.548, 4.454, 6.394], [-1.52, 4.48, 8.281], [0.006, 3.585, 8.895], [-0.006, 3.576, 5.718], [3.117, 1.791, 1.23], [3.222, 1.857, 3.107], [4.659, 0.907, 3.779], [4.655, 0.878, 0.625], [3.129, 1.803, 6.4], [3.11, 1.758, 8.34], [4.657, 0.882, 8.908], [4.694, 0.884, 5.692], [1.544, 4.479, 1.275], [1.547, 4.477, 3.19], [3.114, 3.579, 3.778], [3.09, 3.591, 0.685], [1.549, 4.479, 6.321], [1.513, 4.499, 8.224], [3.088, 3.595, 8.916], [3.11, 3.62, 5.698], [-0.014, 1.801, 11.387], [-0.119, 1.864, 13.26], [1.546, 0.897, 14.008], [1.549, 0.893, 10.813], [-1.542, 4.462, 11.401], [-1.544, 4.341, 13.272], [-0.01, 3.574, 13.961], [0.013, 3.59, 10.784], [3.117, 1.791, 11.399], [3.222, 1.857, 13.276], [4.659, 0.907, 13.948], [4.655, 0.878, 10.794], [1.544, 4.479, 11.444], [1.547, 4.477, 13.359], [3.114, 3.579, 13.946], [3.09, 3.591, 10.853], [-0.0, 1.791, 16.479], [-0.0, 1.791, 18.376], [1.551, 0.895, 18.964], [1.551, 0.895, 15.891], [-0.0, 1.791, 21.449], [-0.0, 1.791, 23.346], [1.551, 0.895, 23.934], [1.551, 0.895, 20.861], [-0.0, 1.791, 26.419], [-0.0, 1.791, 28.316], [1.551, 0.895, 28.904], [1.551, 0.895, 25.831], [-1.551, 4.477, 16.479], [-1.551, 4.477, 18.376], [-0.0, 3.582, 18.964], [-0.0, 3.582, 15.891], [-1.551, 4.477, 21.449], [-1.551, 4.477, 23.346], [-0.0, 3.582, 23.934], [-0.0, 3.582, 20.861], [-1.551, 4.477, 26.419], [-1.551, 4.477, 28.316], [-0.0, 3.582, 28.904], [-0.0, 3.582, 25.831], [3.102, 1.791, 16.479], [3.102, 1.791, 18.376], [4.653, 0.895, 18.964], [4.653, 0.895, 15.891], [3.102, 1.791, 21.449], [3.102, 1.791, 23.346], [4.653, 0.895, 23.934], [4.653, 0.895, 20.861], [3.102, 1.791, 26.419], [3.102, 1.791, 28.316], [4.653, 0.895, 28.904], [4.653, 0.895, 25.831], [1.551, 4.477, 16.479], [1.551, 4.477, 18.376], [3.102, 3.582, 18.964], [3.102, 3.582, 15.891], [1.551, 4.477, 21.449], [1.551, 4.477, 23.346], [3.102, 3.582, 23.934], [3.102, 3.582, 20.861], [1.551, 4.477, 26.419], [1.551, 4.477, 28.316], [3.102, 3.582, 28.904], [3.102, 3.582, 25.831]]}, "superlattice_after_relaxing": {"cell_A": [[6.204, 0.0, 0.0], [-3.102, 5.373, 0.0], [0.0, 0.0, 30.164]], "symbols": ["Al", "N", "In", "N", "Al", "N", "Al", "N", "Al", "N", "Al", "N", "Al", "N", "Al", "N", "Al", "N", "Al", "N", "Ga", "N", "Al", "N", "Al", "N", "Al", "N", "Al", "N", "Ga", "N", "Al", "N", "In", "N", "Al", "N", "Al", "N", "Al", "N", "Al", "N", "Al", "N", "Al", "N", "Al", "N", "Al", "N", "Al", "N", "Al", "N", "Al", "N", "Al", "N", "Al", "N", "Al", "N", "Al", "N", "Al", "N", "Al", "N", "Al", "N", "Al", "N", "Al", "N", "Al", "N", "Al", "N", "Al", "N", "Al", "N", "Al", "N", "Al", "N", "Al", "N", "Al", "N", "Al", "N", "Al", "N"], "positions_A": [[-0.017, 1.804, 1.225], [-0.122, 1.866, 3.096], [1.546, 0.898, 3.827], [1.552, 0.898, 0.673], [-0.024, 1.806, 6.387], [-0.017, 1.797, 8.29], [1.539, 0.89, 8.877], [1.513, 0.879, 5.931], [-1.55, 4.459, 1.228], [-1.55, 4.34, 3.101], [-0.011, 3.577, 3.779], [0.009, 3.589, 0.631], [-1.549, 4.455, 6.38], [-1.522, 4.481, 8.27], [0.004, 3.585, 8.878], [-0.008, 3.578, 5.71], [3.12, 1.803, 1.232], [3.222, 1.863, 3.109], [4.657, 0.907, 3.768], [4.652, 0.887, 0.635], [3.126, 1.804, 6.383], [3.107, 1.757, 8.329], [4.655, 0.883, 8.889], [4.691, 0.884, 5.685], [1.55, 4.478, 1.255], [1.548, 4.478, 3.18], [3.111, 3.583, 3.772], [3.093, 3.589, 0.635], [1.545, 4.481, 6.309], [1.51, 4.499, 8.214], [3.085, 3.595, 8.895], [3.107, 3.622, 5.694], [-0.016, 1.798, 11.366], [-0.121, 1.86, 13.244], [1.549, 0.895, 13.978], [1.547, 0.891, 10.798], [-1.545, 4.461, 11.378], [-1.546, 4.338, 13.252], [-0.009, 3.573, 13.927], [0.012, 3.588, 10.77], [3.116, 1.79, 11.371], [3.223, 1.854, 13.248], [4.654, 0.905, 13.924], [4.654, 0.877, 10.777], [1.543, 4.478, 11.419], [1.549, 4.476, 13.339], [3.113, 3.573, 13.918], [3.089, 3.59, 10.836], [-0.02, 1.801, 16.514], [-0.013, 1.798, 18.4], [1.553, 0.894, 18.955], [1.553, 0.894, 16.087], [0.005, 1.789, 21.461], [0.002, 1.79, 23.354], [1.552, 0.896, 23.949], [1.553, 0.895, 20.858], [0.002, 1.791, 26.435], [0.003, 1.791, 28.328], [1.552, 0.897, 28.932], [1.552, 0.896, 25.84], [-1.55, 4.45, 16.511], [-1.549, 4.458, 18.398], [0.005, 3.583, 18.989], [-0.003, 3.576, 15.847], [-1.549, 4.48, 21.462], [-1.549, 4.478, 23.354], [-0.0, 3.581, 23.949], [0.006, 3.583, 20.877], [-1.55, 4.48, 26.435], [-1.551, 4.481, 28.328], [0.005, 3.586, 28.909], [-0.001, 3.582, 25.841], [3.126, 1.802, 16.511], [3.119, 1.798, 18.398], [4.655, 0.89, 18.989], [4.656, 0.899, 15.846], [3.101, 1.789, 21.462], [3.103, 1.79, 23.354], [4.655, 0.898, 23.949], [4.655, 0.89, 20.878], [3.102, 1.791, 26.435], [3.101, 1.791, 28.328], [4.653, 0.891, 28.911], [4.654, 0.898, 25.84], [1.554, 4.475, 16.45], [1.553, 4.476, 18.36], [3.101, 3.582, 18.989], [3.109, 3.577, 15.843], [1.553, 4.477, 21.476], [1.552, 4.477, 23.364], [3.105, 3.581, 23.949], [3.1, 3.583, 20.878], [1.552, 4.478, 26.426], [1.552, 4.479, 28.312], [3.098, 3.586, 28.911], [3.105, 3.582, 25.84]]}, "run_times": ["r²SCAN+rVV10 relaxation of a strained layer in VASP, 2 runs (4 to 32 atoms): 98 to 937 s each on 16 vCPUs (Intel Xeon).", "r²SCAN and HSE06 levels of a strained layer in VASP, 2 runs (4 to 32 atoms): 66 to 836 s each on 16 vCPUs (AMD EPYC).", "r²SCAN levels of a strained layer, without and with spin–orbit coupling, in VASP, 2 runs (4 to 32 atoms): 37 to 646 s each on 16 vCPUs (Intel Xeon).", "r²SCAN relaxation of the superlattice in VASP, 2 runs (96 atoms): 437 to 1,185 s each on 60 vCPUs (AMD EPYC)."]}